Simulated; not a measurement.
{"formula": "Cu3(TeO3)2Br2", "space_group": "C2/m", "property": "effective masses", "method": {"name": "r²SCAN+rVV10 without spin–orbit coupling or phonons, as the bare bands' conductivity masses, averaged over each edge's carriers at 300 K", "program": "The DFT code and BoltzTraP2 26.3.1", "known_error": "We have no test on magnets, whose masses depend strongly on the functional."}, "notes": ["The layers lie in the ab plane.", "A carrier's mass is the harmonic mean over directions.", "The distance to the next band is the least at one k-point, among the states within 0.1 eV of the edge.", "The moments are held in their order, which a real crystal may have lost at 300 K. Another order, even of nearly the same energy, can halve or double a heavy mass.", "The remaining notes are on the crystal's structure and ground state.", "r²SCAN binds monovalent Cu in oxides too weakly against divalent Cu and the metal, by about 0.1 eV for each Cu atom in our test against measurement. So it makes Cu₂O unstable against CuO and Cu, though the real one is stable. r²SCAN binds monovalent Cu in halides too weakly against divalent Cu and the metal, by 0.3 to 0.5 eV for each Cu atom in our tests against measurement. So it makes the real CuCl, CuBr and CuI unstable, and halides with less Cu too stable.", "Without a U, the gap in r²SCAN+rVV10 of a compound with moments on an open d shell can be several times too narrow.", "r²SCAN+rVV10 can choose the wrong magnetic order, or give one to a crystal that really has none."], "caution": "Some of these results are doubtful; see the notes after them.", "structure": {"cell": {"a": 9.304, "b": 6.239, "c": 8.133, "beta": 107.83}, "sites": [["Cu", "2a", 0, 0, 0], ["Cu", "4i", 0.4119, 0, 0.1358], ["Te", "4i", 0.1621, 0, 0.7361], ["Br", "4i", 0.2899, 0, 0.3623], ["O", "4i", 0.3611, 0, 0.8715], ["O", "8j", 0.0836, 0.1961, 0.869]], "relaxed_in": "r²SCAN+rVV10", "starting_structure": "a measured one from the Crystallography Open Database"}, "values": {"electron_mass_mₑ": 1.6, "electron_masses_by_direction_mₑ": {"along b": 0.76, "at 5° from [101]": 2.6, "at 13° from [10−1]": 6.9}, "electron_mass_within_layers_mₑ": 1.3, "electron_density_of_states_mass_mₑ": 2.0, "effective_density_of_conduction_states_at_300_K_per_cm3": 7.3e+19, "distance_to_the_next_conduction_band_of_its_spin_eV": 0.07, "hole_mass_mₑ": 2.3, "hole_masses_by_direction_mₑ": {"along b": 1.0, "at 9° from [10−1]": 3.7, "along [101]": 11}, "hole_mass_within_layers_mₑ": 1.7, "hole_density_of_states_mass_mₑ": 5.0, "effective_density_of_valence_states_at_300_K_per_cm3": 2.8e+20, "distance_to_the_next_valence_band_of_its_spin_eV": 0.02}, "ground_state": {"method": "r²SCAN+rVV10", "program": "dft", "energy_above_hull_meV_per_atom": 6, "magnetic_order": "antiferromagnetic"}, "notes_on_the_results": {"notes": ["The gap of these bands, 1.00 eV, is well under HSE06's, 3.05, but HSE06 can overstate the gaps of such compounds, so either may be the nearer.", "The magnetic cell is twice as large as the crystal's primitive cell. That folds the bands, so the next band can be the same one, brought from another wavevector."]}, "run_times": {"this_property": ["r²SCAN+rVV10 single point with band energies, 6 runs (26 atoms, 90 k-points, spin-polarised): from 23 s (bands at 1 k-point) to 2.1 min (bands at 320 k-points) on 16 vCPUs (AMD EPYC), summing to 8.7 min.", "BoltzTraP2, band interpolation and Boltzmann transport (26 atoms, 16 bands, 525 irreducible k-points): 10 s on 4 vCPUs (AMD EPYC).", "Together these used 2.3 vCPU-hours."]}}